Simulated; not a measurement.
{"material": "amorphous Hf₁O₁.₂₂N₀.₅₂ on monolayer MoS₂", "family": "amorphous insulators on monolayer channels", "design": {"channel": "MoS2", "host": "Hf", "guest": null, "share": 0.3, "nitrogen": 0.3}, "what": "one periodic stack of amorphous Hf₁O₁.₂₂N₀.₅₂ and monolayer MoS₂, with two interfaces", "formula": "Hf41Mo12H8N22O53S24", "method": "A stack is periodic, with one perfect trigonal prismatic sheet of 12 formula units between the two faces of a film of the insulator. The film was melted and quenched alone by the learned potential PET-MAD, with every mass set to 25 u, and four hydrogens on each face, which extra anions balance (two H₂O in an oxide). Restraints kept it within 21 Å, the anions apart, and each hydrogen on an anion near its face. That potential, with D3's dispersion, laid the sheet on the film and set the stack's height. Then r²SCAN+rVV10 relaxed its atoms for up to about eight steps at Γ, and r²SCAN at one other k-point lined up the sheet and the film's middle by the potentials at their atoms. The insulator's edges are medians over 6 cells of the glass alone, which PET-MAD quenched and r²SCAN relaxed. They are from PBE0 with 1/ε∞ of exact exchange, in one snapshot of PET-MAD's zero-point and 300 K vibrations. The sheet is cut from the 2H crystal, as r²SCAN+rVV10 relaxes that. Its edges are the free sheet's in HSE06, each moved as spin–orbit coupling moves r²SCAN's. The code is our DFT code, but for the crystal, the spin–orbit shifts and the glass's ε∞, which are VASP's.", "check_against_measurements": {"summary": "This method failed its check, against 20 barriers for holes by photoemission on MoS₂ and WS₂ of one or more layers. A change of insulator was 1.31 eV off (root mean square), where 0.5 was allowed and predicting no change gives 1.28. The values were 1.0 eV off, and the worst, one each of TiO₂ and ZnO, 2.5 eV. Three changes of channel on silica were 0.95 eV off, against 0.57. Six conduction edges by internal photoemission were from 0.4 eV too low to 1.4 eV too high. These figures are from before hydrogen was tethered to the anions in the melt. The channel's gap, which the barrier for electrons subtracts, is unchecked, as are the density, the permittivity and the bonds.", "properties": {}}, "caveats": ["The barriers rest on the dipoles of the film's faces, which the potential and the assumed amount of hydrogen set, and the standard errors leave that out. The potential feels no long-range field, and nothing keeps a film unpolarised. So a stack's barriers are for the film's middle, between faces whose own can differ by 2 eV. An insulator that is grown on a sheet may meet it quite differently, and its screening of the sheet's gap isn't included.", "A stack has a gap if r²SCAN gives it over 0.3 eV at its one k-point. The others are averaged in, and the mean is unsound if they are the majority.", "By our own rule, a cell is partly crystallised if its cations' strongest Bragg peak is over half a perfect crystal's. Glassy ones have 0.15 to 0.4 of it, and some lie between.", "The hybrid's gaps of these glasses can miss those of real films by about 2 eV either way. Silica's is 9.9 eV against a measured 8.9 (Afanas'ev and Stesmans, 2000).", "The quick quench leaves defects in some films, such as molecules of water, or silicon with under four anions."], "against_photoemission": "This very pair wasn't compared. In the check's HfO₂ on multilayer MoS₂, the barrier for holes is 0.19 eV above the median of 2 series of measurements (whose values span 0.2 eV). Nitrogen moves the valence edge, and this design may miss by another amount.", "this_stack": {"electron_barrier_ev": 1.482, "hole_barrier_ev": 0.742, "r2scan_gap_at_one_k_point_ev": 1.912}, "mean_of_all_stacks": {"electron_barrier_ev": 1.967, "hole_barrier_ev": 0.253, "percent_with_a_gap": 100.0}, "partly_crystallised": false, "strongest_bragg_peak_of_the_cations": 0.46, "closest_pair_across_without_hydrogen": {"atoms": "S–O", "angstrom": 2.82}, "hydrogens_on_no_anion": 0, "oxygens_with_two_or_more_hydrogens": 0, "quench_ps": 14.1, "structure_from_learned_potential": {"lattice_angstrom": [[11.0, 0.0, 0.0], [-5.5, 9.526, 0.0], [0.0, 0.0, 23.882]], "sites_fractional": [["Mo", 0.1724, 0.6611, 0.063], ["S", 0.8377, 0.3268, 0.9978], ["S", 0.8433, 0.3285, 0.1273], ["Mo", 0.3386, 0.9933, 0.0642], ["S", 0.0036, 0.6598, 0.9986], ["S", 0.0043, 0.6588, 0.1289], ["Mo", 0.1702, 0.1595, 0.0638], ["S", 0.838, 0.8263, 0.998], ["S", 0.8378, 0.8286, 0.1284], ["Mo", 0.3386, 0.4948, 0.0635], ["S", 0.0051, 0.1592, 0.9975], ["S", 0.0028, 0.1597, 0.1274], ["Mo", 0.5063, 0.8278, 0.0645], ["S", 0.1738, 0.4956, 0.9973], ["S", 0.1718, 0.4956, 0.1272], ["Mo", 0.5049, 0.3265, 0.0643], ["S", 0.1717, 0.9934, 0.9992], ["S", 0.1709, 0.9936, 0.1289], ["Mo", 0.6715, 0.6609, 0.0636], ["S", 0.338, 0.326, 0.9996], ["S", 0.3375, 0.3273, 0.1287], ["Mo", 0.8376, 0.9934, 0.0628], ["S", 0.5052, 0.6614, 0.9989], ["S", 0.505, 0.6604, 0.1291], ["Mo", 0.6724, 0.1603, 0.064], ["S", 0.3418, 0.8285, 0.9993], ["S", 0.3379, 0.8264, 0.129], ["Mo", 0.8379, 0.4931, 0.0632], ["S", 0.5054, 0.1606, 0.9995], ["S", 0.5049, 0.1599, 0.1293], ["Mo", 0.0038, 0.8263, 0.064], ["S", 0.6701, 0.4928, 0.9985], ["S", 0.6724, 0.4943, 0.129], ["Mo", 0.0067, 0.3275, 0.062], ["S", 0.6708, 0.9936, 0.9986], ["S", 0.6738, 0.9954, 0.1293], ["Hf", 0.9888, 0.0325, 0.4689], ["N", 0.3018, 0.8477, 0.596], ["O", 0.6924, 0.2191, 0.4735], ["Hf", 0.7169, 0.7525, 0.6878], ["Hf", 0.6876, 0.7647, 0.5487], ["Hf", 0.5469, 0.3374, 0.8442], ["Hf", 0.4357, 0.9502, 0.3553], ["O", 0.0813, 0.4074, 0.3844], ["Hf", 0.838, 0.1055, 0.6109], ["Hf", 0.3625, 0.5686, 0.6567], ["N", 0.4293, 0.7839, 0.6787], ["Hf", 0.04, 0.8841, 0.7438], ["O", 0.0489, 0.7412, 0.5491], ["O", 0.3451, 0.4603, 0.7425], ["N", 0.7053, 0.9648, 0.5496], ["O", 0.5751, 0.7221, 0.475], ["Hf", 0.2155, 0.737, 0.8281], ["N", 0.5078, 0.9418, 0.2782], ["Hf", 0.8483, 0.5809, 0.6517], ["O", 0.4644, 0.0292, 0.7098], ["N", 0.002, 0.4871, 0.2916], ["Hf", 0.3492, 0.282, 0.7176], ["O", 0.9449, 0.7556, 0.8234], ["O", 0.6512, 0.5622, 0.806], ["Hf", 0.8564, 0.5423, 0.791], ["O", 0.1022, 0.8895, 0.6618], ["N", 0.8668, 0.4944, 0.5358], ["Hf", 0.7274, 0.296, 0.5531], ["N", 0.4213, 0.1309, 0.8618], ["Hf", 0.0375, 0.3128, 0.2988], ["O", 0.128, 0.3371, 0.226], ["O", 0.2975, 0.6005, 0.8286], ["Hf", 0.2479, 0.8644, 0.5118], ["N", 0.8177, 0.7528, 0.6141], ["N", 0.2008, 0.8402, 0.7587], ["O", 0.1879, 0.8221, 0.8944], ["Hf", 0.8405, 0.4956, 0.2593], ["O", 0.2125, 0.0975, 0.75], ["O", 0.0008, 0.0801, 0.5736], ["O", 0.7506, 0.4079, 0.8501], ["O", 0.0982, 0.2583, 0.4863], ["O", 0.7194, 0.1286, 0.7422], ["O", 0.4971, 0.7016, 0.5891], ["O", 0.6242, 0.7487, 0.8697], ["O", 0.3637, 0.5163, 0.4274], ["Hf", 0.5364, 0.5162, 0.4616], ["Hf", 0.8975, 0.647, 0.4803], ["Hf", 0.1326, 0.9248, 0.3841], ["N", 0.442, 0.8984, 0.8114], ["N", 0.8502, 0.6887, 0.7216], ["Hf", 0.3844, 0.7115, 0.4462], ["Hf", 0.9026, 0.1278, 0.743], ["Hf", 0.3704, 0.0464, 0.7836], ["O", 0.2061, 0.4865, 0.5904], ["N", 0.6149, 0.1632, 0.3535], ["N", 0.2003, 0.0244, 0.5313], ["O", 0.6607, 0.137, 0.6199], ["Hf", 0.1986, 0.3286, 0.4088], ["Hf", 0.0719, 0.5887, 0.368], ["O", 0.9902, 0.1965, 0.6704], ["O", 0.342, 0.005, 0.436], ["Hf", 0.6799, 0.1389, 0.2779], ["O", 0.886, 0.8366, 0.5075], ["Hf", 0.475, 0.5878, 0.8258], ["N", 0.4152, 0.412, 0.8688], ["O", 0.8982, 0.5091, 0.4201], ["O", 0.4454, 0.2332, 0.6561], ["N", 0.5052, 0.3341, 0.4266], ["N", 0.5044, 0.2698, 0.7614], ["O", 0.1794, 0.2695, 0.332], ["N", 0.9394, 0.911, 0.3866], ["O", 0.8388, 0.6866, 0.2564], ["O", 0.2863, 0.0045, 0.3231], ["O", 0.6902, 0.7731, 0.329], ["Hf", 0.6621, 0.0225, 0.4721], ["O", 0.0409, 0.2668, 0.7919], ["Hf", 0.6201, 0.238, 0.6942], ["O", 0.1984, 0.5668, 0.699], ["O", 0.2063, 0.6443, 0.497], ["O", 0.7325, 0.6163, 0.4269], ["Hf", 0.3638, 0.1748, 0.4805], ["Hf", 0.1528, 0.4654, 0.7728], ["O", 0.5697, 0.9027, 0.4019], ["Hf", 0.4948, 0.3826, 0.5955], ["Hf", 0.6822, 0.3407, 0.3979], ["N", 0.8433, 0.0669, 0.4375], ["N", 0.0436, 0.5539, 0.8006], ["Hf", 0.7844, 0.967, 0.3607], ["Hf", 0.2287, 0.7742, 0.6757], ["O", 0.517, 0.2434, 0.543], ["Hf", 0.0663, 0.5494, 0.5624], ["N", 0.8843, 0.9409, 0.7616], ["O", 0.0872, 0.7855, 0.4467], ["O", 0.7118, 0.3073, 0.2353], ["O", 0.3545, 0.3504, 0.5261], ["Hf", 0.033, 0.9032, 0.5855], ["Hf", 0.8145, 0.7024, 0.3474], ["Hf", 0.7725, 0.7749, 0.8173], ["O", 0.686, 0.3955, 0.6227], ["O", 0.7189, 0.941, 0.6683], ["O", 0.0392, 0.6102, 0.6406], ["Hf", 0.5582, 0.9168, 0.7394], ["O", 0.7977, 0.4245, 0.7171], ["O", 0.0215, 0.7404, 0.3395], ["O", 0.9271, 0.3011, 0.572], ["N", 0.2849, 0.7405, 0.38], ["O", 0.5997, 0.7512, 0.7594], ["N", 0.8509, 0.1239, 0.3017], ["O", 0.3035, 0.3446, 0.635], ["O", 0.5518, 0.5537, 0.6615], ["Hf", 0.5023, 0.8892, 0.6004], ["O", 0.1838, 0.1271, 0.4257], ["Hf", 0.1614, 0.293, 0.566], ["O", 0.738, 0.482, 0.3306], ["O", 0.4508, 0.8842, 0.5033], ["O", 0.6246, 0.5474, 0.5381], ["H", 0.1957, 0.3074, 0.2206], ["H", 0.2749, 0.0007, 0.2832], ["H", 0.788, 0.7141, 0.2314], ["H", 0.4751, 0.8612, 0.2508], ["H", 0.3832, 0.0686, 0.896], ["H", 0.3244, 0.3476, 0.889], ["H", 0.1003, 0.8137, 0.9054], ["H", 0.4995, 0.9267, 0.8475]]}, "structure_after_r2scan": {"lattice_angstrom": [[11.0, 0.0, 0.0], [-5.5, 9.526, 0.0], [0.0, 0.0, 23.882]], "sites_fractional": [["Mo", 0.1825, 0.6511, 0.0632], ["S", 0.8488, 0.3169, 0.998], ["S", 0.8532, 0.3173, 0.1285], ["Mo", 0.3492, 0.9839, 0.0645], ["S", 0.0137, 0.6495, 0.9989], ["S", 0.015, 0.6491, 0.1299], ["Mo", 0.1818, 0.15, 0.065], ["S", 0.8494, 0.817, 0.9981], ["S", 0.8483, 0.8181, 0.1289], ["Mo", 0.3493, 0.4846, 0.064], ["S", 0.0172, 0.1502, 0.9981], ["S", 0.0142, 0.1507, 0.129], ["Mo", 0.5162, 0.8174, 0.0643], ["S", 0.1842, 0.4853, 0.9974], ["S", 0.1824, 0.486, 0.1281], ["Mo", 0.5156, 0.3169, 0.0651], ["S", 0.1824, 0.9847, 0.9995], ["S", 0.182, 0.983, 0.1302], ["Mo", 0.682, 0.6506, 0.0636], ["S", 0.3486, 0.3159, 0.9999], ["S", 0.3484, 0.318, 0.1302], ["Mo", 0.8491, 0.9843, 0.0634], ["S", 0.5153, 0.6507, 0.9984], ["S", 0.516, 0.6506, 0.1296], ["Mo", 0.6833, 0.1509, 0.0644], ["S", 0.3509, 0.8186, 0.9986], ["S", 0.3485, 0.8163, 0.1294], ["Mo", 0.8487, 0.4828, 0.0641], ["S", 0.5164, 0.1513, 0.9997], ["S", 0.516, 0.1497, 0.1301], ["Mo", 0.0153, 0.8168, 0.0644], ["S", 0.681, 0.4822, 0.9987], ["S", 0.6835, 0.4854, 0.1297], ["Mo", 0.0174, 0.3179, 0.0628], ["S", 0.6819, 0.9842, 0.9985], ["S", 0.6834, 0.9844, 0.1298], ["Hf", 0.9722, 0.0382, 0.4712], ["N", 0.2758, 0.8019, 0.5915], ["O", 0.6927, 0.2279, 0.474], ["Hf", 0.716, 0.7504, 0.6866], ["Hf", 0.6858, 0.7631, 0.5466], ["Hf", 0.5531, 0.3435, 0.8432], ["Hf", 0.4243, 0.9526, 0.3541], ["O", 0.0718, 0.4123, 0.3876], ["Hf", 0.8234, 0.0939, 0.608], ["Hf", 0.3634, 0.5724, 0.6561], ["N", 0.4309, 0.7927, 0.677], ["Hf", 0.0429, 0.8912, 0.7441], ["O", 0.0447, 0.7501, 0.5465], ["O", 0.3512, 0.4709, 0.7438], ["N", 0.6968, 0.9601, 0.5462], ["O", 0.5665, 0.7206, 0.4748], ["Hf", 0.2194, 0.7418, 0.8298], ["N", 0.5024, 0.9517, 0.2766], ["Hf", 0.8432, 0.5785, 0.6489], ["O", 0.4658, 0.0346, 0.7104], ["N", 0.9962, 0.4904, 0.2961], ["Hf", 0.3516, 0.2897, 0.7183], ["O", 0.9479, 0.7633, 0.8227], ["O", 0.6548, 0.5683, 0.8065], ["Hf", 0.859, 0.5489, 0.7899], ["O", 0.1045, 0.8926, 0.6616], ["N", 0.8736, 0.505, 0.5449], ["Hf", 0.7323, 0.3013, 0.5541], ["N", 0.4292, 0.1375, 0.8618], ["Hf", 0.0311, 0.3157, 0.3021], ["O", 0.1305, 0.3418, 0.2307], ["O", 0.2993, 0.6045, 0.831], ["Hf", 0.2403, 0.8668, 0.5061], ["N", 0.816, 0.7529, 0.6124], ["N", 0.2024, 0.8459, 0.7603], ["O", 0.1806, 0.8194, 0.8967], ["Hf", 0.8391, 0.5037, 0.2624], ["O", 0.2157, 0.1027, 0.7495], ["O", 0.9873, 0.0688, 0.5671], ["O", 0.7567, 0.4152, 0.8493], ["O", 0.0875, 0.2623, 0.4915], ["O", 0.7273, 0.1373, 0.7371], ["O", 0.4965, 0.7012, 0.5895], ["O", 0.6264, 0.7554, 0.8684], ["O", 0.3571, 0.5172, 0.4249], ["Hf", 0.528, 0.5156, 0.4605], ["Hf", 0.8862, 0.6436, 0.4835], ["Hf", 0.1187, 0.9285, 0.3841], ["N", 0.4446, 0.9022, 0.81], ["N", 0.8505, 0.6946, 0.7207], ["Hf", 0.3814, 0.713, 0.4431], ["Hf", 0.9085, 0.1304, 0.7345], ["Hf", 0.3728, 0.0508, 0.7832], ["O", 0.2021, 0.4923, 0.5924], ["N", 0.6068, 0.1643, 0.3545], ["N", 0.2132, 0.0256, 0.5372], ["O", 0.6507, 0.1288, 0.6176], ["Hf", 0.1838, 0.3312, 0.4141], ["Hf", 0.0647, 0.5946, 0.3722], ["O", 0.0026, 0.1928, 0.66], ["O", 0.3311, 0.0081, 0.4341], ["Hf", 0.6743, 0.1482, 0.2783], ["O", 0.8786, 0.8358, 0.5049], ["Hf", 0.4762, 0.592, 0.8249], ["N", 0.4186, 0.4158, 0.868], ["O", 0.888, 0.5078, 0.4245], ["O", 0.4405, 0.235, 0.6563], ["N", 0.4994, 0.3338, 0.4268], ["N", 0.5062, 0.2747, 0.7607], ["O", 0.1604, 0.2611, 0.3387], ["N", 0.9266, 0.9149, 0.3845], ["O", 0.8319, 0.6906, 0.2564], ["O", 0.271, 0.0037, 0.3226], ["O", 0.6779, 0.7746, 0.3282], ["Hf", 0.6543, 0.0286, 0.4702], ["O", 0.0438, 0.2717, 0.7836], ["Hf", 0.6194, 0.242, 0.6934], ["O", 0.2031, 0.5729, 0.7001], ["O", 0.2022, 0.6446, 0.4917], ["O", 0.7247, 0.6171, 0.4267], ["Hf", 0.3575, 0.1789, 0.4821], ["Hf", 0.1565, 0.4727, 0.7736], ["O", 0.5597, 0.9042, 0.4015], ["Hf", 0.4881, 0.3796, 0.5938], ["Hf", 0.6769, 0.343, 0.3987], ["N", 0.8351, 0.0755, 0.4345], ["N", 0.0484, 0.5629, 0.8001], ["Hf", 0.7734, 0.9699, 0.3585], ["Hf", 0.2251, 0.7731, 0.6781], ["O", 0.5164, 0.2463, 0.5425], ["Hf", 0.0883, 0.583, 0.5656], ["N", 0.8923, 0.9521, 0.7628], ["O", 0.0752, 0.7844, 0.4452], ["O", 0.7177, 0.3185, 0.2337], ["O", 0.3466, 0.3493, 0.5267], ["Hf", 0.0346, 0.9082, 0.5857], ["Hf", 0.803, 0.706, 0.3481], ["Hf", 0.7751, 0.7824, 0.816], ["O", 0.6802, 0.3903, 0.6231], ["O", 0.7302, 0.9478, 0.6717], ["O", 0.0357, 0.6135, 0.6457], ["Hf", 0.5636, 0.9235, 0.737], ["O", 0.7961, 0.4296, 0.7165], ["O", 0.0089, 0.7403, 0.3405], ["O", 0.9166, 0.2868, 0.5723], ["N", 0.2801, 0.7441, 0.3782], ["O", 0.6027, 0.7565, 0.7583], ["N", 0.8424, 0.1294, 0.3003], ["O", 0.2997, 0.3497, 0.6356], ["O", 0.5506, 0.553, 0.6613], ["Hf", 0.4875, 0.8808, 0.5952], ["O", 0.1679, 0.1242, 0.4317], ["Hf", 0.1389, 0.291, 0.5735], ["O", 0.7311, 0.484, 0.3318], ["O", 0.4441, 0.8899, 0.5026], ["O", 0.6251, 0.5465, 0.536], ["H", 0.2162, 0.3384, 0.23], ["H", 0.2593, 0.0063, 0.2828], ["H", 0.7752, 0.713, 0.2326], ["H", 0.4703, 0.8663, 0.2516], ["H", 0.3986, 0.0738, 0.8957], ["H", 0.3275, 0.3451, 0.8866], ["H", 0.0914, 0.8168, 0.8958], ["H", 0.5025, 0.9247, 0.846]]}, "definitions": "The barrier for holes is the channel's valence edge less the insulator's, and that for electrons is the insulator's conduction edge less the channel's. By our own rule, the glass's valence edge passes over one filled level for every 20 anions, which in oxides usually puts it 0.2 to 0.7 eV under the highest, and with nitrogen can put it further. Its conduction edge passes over up to as many empty levels that are spread over fewer than ten atoms.", "run_times": ["r²SCAN and HSE06 on the channel in our DFT code, 2 runs (3 to 12 atoms): 8 to 30 s each on 16 vCPUs (AMD EPYC, Intel Xeon).", "melt, quench and vibrations of the glass with PET-MAD, 6 runs (104 atoms): 945 to 2,884 s each on 4 vCPUs (AMD EPYC, Intel Xeon).", "r²SCAN relaxation of the glass in our DFT code, 6 runs (104 atoms): 218 to 362 s each on 16 vCPUs (AMD EPYC, Intel Xeon).", "levels of the glass in our DFT code, once with HSE06 and twice with dielectric-dependent PBE0, 6 runs (104 atoms): 527 to 971 s each on 16 vCPUs (AMD EPYC, Intel Xeon).", "melt and quench of the film with PET-MAD, 16 runs (124 atoms): 1,357 to 2,282 s each on 4 vCPUs (AMD EPYC).", "relaxation of the sheet on the film with PET-MAD and D3, 16 runs (160 atoms): 443 to 785 s each on 4 vCPUs (AMD EPYC).", "r²SCAN+rVV10 relaxation of the stack in our DFT code, 16 runs (160 atoms): 95 to 432 s each on 16 vCPUs (AMD EPYC, Intel Xeon)."]}